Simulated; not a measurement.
{"material": "amorphous SiO₂/largely crystalline HfO₂ with an oxide layer of 75% P and 25% Ga", "family": "dipole layers between amorphous silica and largely crystalline hafnia", "design": {"dopant": "P", "codopant": "Ga", "share": 25}, "added_cations_1e14_per_cm2": {"Ga": 1.81, "P": 5.44}, "method": "Learned potentials made this structure. NEP89 quenched the two films, and PET-MAD relaxed them, and then, with every mass set to 25 u, melted the middle of the stack at 5000 K, held it at 3200 K for 4.5 ps, cooled it to 1400 K in 9 ps and then to 100 K, and relaxed it. r²SCAN at 500 eV (PAW, Γ point, dipole correction) then relaxed it for up to 12 steps, towards 0.12 eV/Å. Atoms tagged 0 stayed where the potentials put them, and those tagged 2 moved as one body. The undoped stacks' and crystalline oxides' values were calculated beforehand in the DFT code, with the same PAW files. A threshold shift is the vacuum step of a blank, which is the same stack with a layer of HfO₂, less this stack's. In trials with P alone, no chain of bonds joined the silica to the hafnia in 3 of 16 cells. The shift of such a cell is that of two separate faces with the oxide between them, and not of a bonded gate stack.", "check_against_measurements": "This method missed its check: for six elements, differences between mean shifts were 0.32 V off, where 0.25 was allowed and predicting no change gives 0.44. That supports a large change's direction, and not its size. The other quantities are unchecked. No measured shift was compared for Ga. No measured shift was compared for P.", "limits": "There is no silicon channel, gate metal or fixed charge, and the layer was put at the interface by hand. The potentials have no explicit long-range electrostatics. PET-MAD's energies favour large dipoles more than r²SCAN's do, so it probably exaggerates differences between layers. The slab's free faces can set its gap. The melt's height is fixed by an assumed volume for each oxide, which the added thickness mostly repeats.", "note": "This is one small glass. Its step scatters from glass to glass by 0.6 to 1.2 V, depending on the layer, so only the mean of many is a prediction. A state's shares are as the DFT code divides it among the atoms, and another division would give other shares.", "zero_of_the_shifts": "The blank only adds HfO₂ to HfO₂, which should shift nothing, yet its vacuum step lies 0.26 ± 0.05 V from that of the stack with no layer, for an unknown cause. So the zero of these shifts is unsure by about that much, and those from the blank were mostly more negative than the measured ones.", "threshold_shift_of_all_cells_V": {"mean": -0.287, "standard_error": 0.1, "cells": 124, "mean_from_the_stack_with_no_layer": -0.021}, "r2SCAN": {"vacuum_step_hafnia_less_silica_eV": -1.034, "slab_gap_eV": 4.179, "highest_filled_state_shares": {"O": 0.95, "Si": 0.0, "Hf": 0.04, "P": 0.0, "Ga": 0.0}, "lowest_empty_state_shares": {"O": 0.38, "Si": 0.0, "Hf": 0.62, "P": 0.0, "Ga": 0.0}, "threshold_shift_V": -0.606, "largest_force_left_eV_per_angstrom": 0.108, "dopants": {"Ga": {"effective_coordination_number": 3.92, "oxygen_bond_angstrom": 1.849, "share_of_its_oxygens_on_Si": 0.25, "share_of_its_oxygens_on_Hf": 0.12}, "P": {"effective_coordination_number": 3.94, "oxygen_bond_angstrom": 1.539, "share_of_its_oxygens_on_Si": 0.13, "share_of_its_oxygens_on_Hf": 0.61}}, "Si_O_Si_bridges": 44, "oxygens_on_one_Si": 8, "O_O_bonds": 0}, "HSE06_on_that_structure": {"vacuum_step_hafnia_less_silica_eV": -1.149, "slab_gap_eV": 5.281}, "structure_from_the_learned_potentials": {"cell_angstrom": [10.5, 10.5, 30.0], "elements": "O O Si O Si O Si O O O O Si O Si O O Si O O O O O O Si O O O O Si O O O Si Si Si O O Si O O Si O Si O O Si Si O O Si O Si Si O Si Si O O O O O O O O O O O Si O O Si Si O O Hf Hf O O O Hf Hf O O O O Hf Hf O Hf O Hf Hf O O O O O O O Hf Hf O O O O O O O O O Hf Hf O O O Hf Hf O O Hf O Hf O O O O Hf O Hf Hf O Hf Hf O O O O O Hf O Hf O O O P O O O O O P O O O O O O O O O O P Ga P Ga O O P P O", "tags": "00001100111011010101000000110000100001011011001110101111010001100100101011122122111212212221211121221111211112211212122221222111222112221212122111111111111111111111111111", "positions_angstrom": [[2.664, 7.051, 7.502], [5.564, 3.476, 7.974], [6.219, 0.589, 7.004], [2.446, 10.055, 8.914], [4.108, 5.14, 12.566], [7.278, 3.255, 10.186], [6.163, 3.412, 6.473], [1.375, 8.033, 5.47], [8.113, 9.476, 11.13], [5.502, 8.901, 11.484], [0.19, 7.696, 12.147], [8.824, 4.387, 7.291], [4.0, 6.755, 12.344], [6.217, 4.442, 10.605], [7.292, 1.156, 8.116], [0.444, 5.322, 11.071], [5.41, 6.345, 5.98], [4.059, 7.273, 9.79], [6.736, 7.254, 5.671], [0.154, 9.812, 10.124], [0.376, 8.959, 7.721], [8.032, 5.595, 7.971], [9.531, 3.603, 8.532], [0.558, 3.048, 8.554], [3.46, 4.846, 8.552], [6.916, 9.828, 6.269], [5.696, 4.845, 12.099], [6.704, 5.917, 9.998], [0.179, 8.973, 6.123], [4.008, 6.889, 5.286], [3.392, 2.081, 8.574], [5.607, 4.732, 5.656], [1.286, 3.984, 11.419], [7.649, 8.38, 6.461], [3.836, 6.4, 8.43], [9.908, 4.815, 6.151], [5.872, 1.86, 6.007], [9.445, 10.44, 10.986], [5.21, 6.528, 7.578], [1.206, 7.553, 9.736], [10.334, 2.615, 13.948], [7.77, 8.082, 8.072], [4.113, 7.983, 11.277], [9.139, 6.933, 10.044], [9.162, 8.438, 5.824], [3.307, 0.58, 7.952], [7.86, 6.722, 9.079], [8.687, 1.921, 17.103], [0.575, 3.066, 12.583], [0.934, 4.253, 6.045], [2.791, 4.428, 11.855], [4.21, 3.451, 8.838], [7.411, 1.685, 9.687], [6.281, 0.768, 10.456], [1.15, 9.065, 9.103], [6.63, 10.062, 11.488], [0.987, 2.714, 5.424], [4.813, 3.635, 10.292], [1.383, 4.032, 7.575], [1.86, 5.415, 5.412], [4.829, 0.07, 7.7], [1.199, 3.079, 10.047], [8.888, 1.279, 10.257], [2.594, 0.757, 6.497], [7.766, 3.491, 6.492], [10.384, 3.837, 14.988], [0.278, 0.039, 5.616], [2.464, 6.873, 5.882], [2.856, 8.946, 11.58], [0.528, 1.597, 7.805], [0.105, 6.872, 10.761], [1.073, 1.298, 6.275], [7.186, 0.995, 15.244], [8.922, 5.32, 19.409], [4.21, 5.334, 20.351], [2.463, 8.744, 24.294], [0.992, 8.747, 22.9], [3.303, 1.768, 18.274], [8.963, 8.755, 22.693], [2.465, 1.742, 24.293], [6.57, 1.958, 16.934], [10.261, 10.395, 21.061], [7.571, 7.36, 20.722], [1.317, 10.495, 24.714], [8.971, 2.174, 19.542], [2.464, 5.24, 24.291], [10.381, 3.493, 23.178], [1.086, 6.601, 18.537], [7.718, 5.246, 24.278], [3.762, 6.993, 24.663], [5.127, 6.994, 23.188], [0.543, 1.597, 20.497], [3.761, 10.493, 24.668], [7.342, 3.364, 21.32], [8.057, 7.089, 16.268], [2.34, 1.015, 20.562], [8.964, 1.744, 22.696], [10.417, 3.63, 17.897], [0.996, 5.243, 22.895], [5.125, 10.494, 23.19], [0.453, 5.355, 20.088], [0.987, 9.41, 14.732], [5.35, 0.278, 21.056], [2.333, 4.812, 20.086], [3.709, 8.748, 22.707], [4.383, 9.252, 19.007], [7.646, 10.018, 20.443], [3.653, 6.334, 18.451], [6.163, 1.774, 18.982], [6.239, 8.746, 22.894], [5.128, 3.493, 23.187], [7.598, 5.228, 20.908], [0.128, 3.524, 21.051], [6.241, 1.742, 22.901], [6.155, 5.333, 19.564], [10.382, 6.995, 23.176], [1.22, 9.3, 12.648], [9.014, 6.998, 24.646], [6.571, 10.492, 24.712], [7.716, 8.746, 24.279], [8.967, 5.246, 22.692], [5.857, 8.796, 20.356], [1.317, 3.494, 24.714], [9.012, 10.497, 24.656], [3.713, 1.741, 22.707], [9.191, 8.089, 18.658], [9.198, 8.657, 20.513], [6.482, 8.203, 18.535], [7.719, 1.743, 24.283], [10.379, 10.497, 23.18], [3.761, 3.49, 24.663], [4.104, 1.62, 20.183], [7.269, 1.536, 20.654], [6.241, 5.246, 22.893], [6.572, 3.498, 24.708], [1.32, 6.992, 24.709], [4.89, 7.1, 21.089], [9.012, 3.496, 24.649], [7.82, 6.752, 18.298], [3.713, 5.24, 22.707], [4.686, 8.004, 17.506], [0.995, 1.746, 22.898], [6.573, 6.996, 24.707], [10.424, 7.005, 21.078], [9.707, 2.248, 18.16], [5.774, 8.216, 15.677], [6.446, 2.765, 13.572], [5.92, 6.246, 17.013], [2.482, 0.424, 13.618], [8.806, 2.058, 13.611], [7.332, 1.567, 13.848], [2.059, 5.41, 16.608], [6.951, 0.386, 12.914], [2.545, 2.857, 16.159], [2.399, 0.396, 16.246], [2.691, 7.813, 16.875], [4.634, 3.399, 20.931], [4.667, 1.41, 16.271], [10.244, 0.125, 12.374], [6.378, 3.675, 16.235], [0.383, 1.293, 18.426], [3.258, 1.67, 16.769], [1.032, 3.934, 16.37], [1.629, 0.294, 14.852], [5.854, 4.272, 14.584], [6.577, 6.019, 14.522], [0.537, 1.407, 14.864], [6.607, 6.904, 15.758], [2.29, 6.532, 17.618], [4.151, 4.632, 14.09]]}, "structure_after_r2SCAN": {"cell_angstrom": [10.5, 10.5, 30.0], "elements": "O O Si O Si O Si O O O O Si O Si O O Si O O O O O O Si O O O O Si O O O Si Si Si O O Si O O Si O Si O O Si Si O O Si O Si Si O Si Si O O O O O O O O O O O Si O O Si Si O O Hf Hf O O O Hf Hf O O O O Hf Hf O Hf O Hf Hf O O O O O O O Hf Hf O O O O O O O O O Hf Hf O O O Hf Hf O O Hf O Hf O O O O Hf O Hf Hf O Hf Hf O O O O O Hf O Hf O O O P O O O O O P O O O O O O O O O O P Ga P Ga O O P P O", "tags": "00001100111011010101000000110000100001011011001110101111010001100100101011122122111212212221211121221111211112211212122221222111222112221212122111111111111111111111111111", "positions_angstrom": [[2.664, 7.051, 7.502], [5.564, 3.476, 7.974], [6.219, 0.589, 7.004], [2.446, 10.055, 8.914], [4.045, 5.181, 12.544], [7.265, 3.282, 10.19], [6.163, 3.412, 6.473], [1.375, 8.033, 5.47], [8.065, 9.514, 11.115], [5.456, 8.942, 11.468], [0.168, 7.721, 12.139], [8.824, 4.387, 7.291], [3.936, 6.798, 12.327], [6.192, 4.463, 10.607], [7.292, 1.156, 8.116], [0.397, 5.334, 11.051], [5.41, 6.345, 5.98], [4.044, 7.289, 9.779], [6.736, 7.254, 5.671], [0.138, 9.833, 10.123], [0.376, 8.959, 7.721], [8.032, 5.595, 7.971], [9.531, 3.603, 8.532], [0.558, 3.048, 8.554], [3.46, 4.846, 8.552], [6.916, 9.828, 6.269], [5.641, 4.899, 12.081], [6.686, 5.928, 9.987], [0.179, 8.973, 6.123], [4.008, 6.889, 5.286], [3.392, 2.081, 8.574], [5.607, 4.732, 5.656], [1.241, 4.002, 11.411], [7.649, 8.38, 6.461], [3.836, 6.4, 8.43], [9.908, 4.815, 6.151], [5.872, 1.86, 6.007], [9.405, 10.461, 10.965], [5.21, 6.528, 7.578], [1.182, 7.563, 9.732], [10.242, 2.667, 13.931], [7.77, 8.082, 8.072], [4.074, 8.018, 11.261], [9.112, 6.96, 10.048], [9.162, 8.438, 5.824], [3.307, 0.58, 7.952], [7.848, 6.725, 9.074], [8.554, 2.098, 17.056], [0.516, 3.112, 12.58], [0.934, 4.253, 6.045], [2.745, 4.463, 11.817], [4.21, 3.451, 8.838], [7.392, 1.712, 9.678], [6.249, 0.804, 10.432], [1.141, 9.078, 9.107], [6.584, 10.105, 11.473], [0.987, 2.714, 5.424], [4.804, 3.63, 10.293], [1.383, 4.032, 7.575], [1.86, 5.415, 5.412], [4.829, 0.07, 7.7], [1.182, 3.08, 10.05], [8.87, 1.303, 10.237], [2.594, 0.757, 6.497], [7.766, 3.491, 6.492], [10.265, 3.887, 14.974], [0.278, 0.039, 5.616], [2.464, 6.873, 5.882], [2.812, 8.984, 11.546], [0.528, 1.597, 7.805], [0.077, 6.888, 10.758], [1.073, 1.298, 6.275], [7.099, 1.067, 15.22], [8.767, 5.443, 19.349], [4.043, 5.461, 20.305], [2.302, 8.875, 24.239], [0.832, 8.878, 22.845], [3.162, 1.918, 18.192], [8.802, 8.886, 22.638], [2.304, 1.873, 24.238], [6.449, 2.051, 16.892], [10.125, 10.524, 21.002], [7.428, 7.491, 20.653], [1.156, 10.627, 24.659], [8.826, 2.298, 19.494], [2.303, 5.371, 24.236], [10.22, 3.625, 23.123], [0.923, 6.706, 18.46], [7.556, 5.377, 24.223], [3.601, 7.124, 24.609], [4.966, 7.126, 23.133], [0.402, 1.729, 20.452], [3.6, 10.624, 24.614], [7.198, 3.489, 21.286], [7.88, 7.227, 16.216], [2.198, 1.167, 20.472], [8.803, 1.876, 22.641], [10.316, 3.755, 17.88], [0.835, 5.374, 22.84], [4.964, 10.626, 23.136], [0.303, 5.474, 20.027], [0.919, 9.455, 14.704], [5.187, 0.412, 21.006], [2.179, 4.907, 20.001], [3.548, 8.88, 22.653], [4.253, 9.433, 18.93], [7.495, 10.143, 20.397], [3.497, 6.487, 18.426], [6.023, 1.88, 18.926], [6.078, 8.877, 22.84], [4.967, 3.625, 23.132], [7.437, 5.35, 20.853], [-0.03, 3.656, 21.002], [6.08, 1.874, 22.846], [5.983, 5.453, 19.534], [10.221, 7.126, 23.122], [1.171, 9.34, 12.617], [8.853, 7.129, 24.591], [6.41, 10.624, 24.658], [7.555, 8.877, 24.224], [8.806, 5.378, 22.638], [5.701, 8.931, 20.308], [1.156, 3.626, 24.66], [8.851, 10.628, 24.601], [3.552, 1.872, 22.652], [9.036, 8.239, 18.606], [9.054, 8.791, 20.466], [6.303, 8.303, 18.494], [7.558, 1.875, 24.229], [10.218, 10.628, 23.126], [3.6, 3.621, 24.608], [3.97, 1.747, 20.089], [7.123, 1.664, 20.609], [6.08, 5.377, 22.838], [6.411, 3.629, 24.654], [1.158, 7.123, 24.654], [4.73, 7.239, 21.032], [8.851, 3.627, 24.594], [7.683, 6.9, 18.248], [3.552, 5.372, 22.652], [4.52, 8.152, 17.444], [0.834, 1.877, 22.844], [6.412, 7.128, 24.652], [10.28, 7.131, 21.02], [9.572, 2.383, 18.12], [5.606, 8.332, 15.608], [6.368, 2.83, 13.549], [5.739, 6.369, 16.955], [2.399, 0.498, 13.595], [8.722, 2.113, 13.567], [7.25, 1.63, 13.823], [1.968, 5.489, 16.583], [6.881, 0.446, 12.888], [2.425, 2.939, 16.044], [2.29, 0.478, 16.21], [2.532, 7.911, 16.809], [4.483, 3.517, 20.867], [4.551, 1.5, 16.209], [10.186, 0.146, 12.36], [6.256, 3.768, 16.216], [0.224, 1.402, 18.367], [3.139, 1.775, 16.691], [0.931, 4.022, 16.339], [1.531, 0.35, 14.816], [5.774, 4.353, 14.552], [6.439, 6.121, 14.486], [0.425, 1.443, 14.831], [6.435, 7.02, 15.711], [2.149, 6.641, 17.57], [4.065, 4.676, 14.064]]}, "run_times": ["melt and quench of 2 cells with the learned potential PET-MAD, 64 runs (170 atoms): 2,056 to 5,456 s each on 4 vCPUs (AMD EPYC, Intel Xeon).", "r²SCAN relaxation, 127 runs (170 atoms): 117 to 1,226 s each on 16 vCPUs (AMD EPYC, Intel Xeon).", "HSE06 single point, 4 runs (170 atoms): 515 to 1,251 s each on 16 vCPUs (AMD EPYC, Intel Xeon)."]}